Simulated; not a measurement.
{"formula": "RhAl4", "space_group": "C2/c", "property": "relaxed structure and formation energy", "method": {"name": "r²SCAN", "program": "dft", "known_error": "On alloys and other crystals with few anions or none in our tests, it missed measured formation enthalpies by 0.05 eV per atom and volumes by 1.5% on average. Its competing phases and elements may have used any of our builds. Put on one zero, their energies agreed within 0.13 meV per atom in nine of ten, but about one magnetic run in fifty ended in another state."}, "notes": ["A learned potential took the relaxation's first steps, and DFT finished it. No distortion of lower symmetry was looked for, except any that an order of spins or orbitals brings, so the crystal may be unstable against one.", "The hull is built from a list of measured and predicted phases of these elements, in the same method. Most of those were relaxed by a learned potential and then loosely by DFT, which in a few left the potential's cell as it was.", "In our tests the cohesive energies of 22 transition metals missed by 0.4 eV per atom on average, and a compound carries its elements' errors in proportion.", "The states at the Fermi level are averaged over about 0.1 eV.", "A label such as Rh1 counts that element's sites, in the structure's order.", "The formation energy is relative to fcc Rh and fcc Al.", "Our list of phases has no other structure of this formula, so none was compared."], "values": {"formation_energy_eV_per_atom": -0.498, "energy_above_hull_meV_per_atom": 68, "cohesive_energy_eV_per_atom": 4.46, "band_gap_eV": 0.0, "states_at_fermi_level_per_eV_per_atom": 0.22, "unenhanced_sommerfeld_coefficient_mJ_per_K2_per_mol_of_atoms": 0.53, "density_g_per_cm3": 4.39, "volume_Å3_per_atom": 15.94, "magnetic_order": "none", "dimensions_of_bonding": 3, "is_polar": false, "nearest_neighbours_Å": {"Rh–Al": 2.41, "Al–Al": 2.59}, "neighbours": {"Rh1": "10 Al at 2.51 to 2.89 Å", "Rh2": "9 Al at 2.41 to 2.79 Å", "Al1": "2 Rh at 2.51 Å and 10 Al at 2.71 to 3.14 Å [distorted cuboctahedron]", "Al2": "2 Rh at 2.41 Å (152° apart) and 10 Al at 2.71 to 3.06 Å [distorted anticuboctahedron]", "Al3": "10 Al at 2.59 to 3.18 Å and 2 Rh at 2.79 and 2.89 Å", "Al4": "3 Rh (1 at 2.56, 1 at 2.60 and 1 at 2.66 Å) and 9 Al at 2.81 to 3.21 Å", "Al5": "2 Rh at 2.43 and 2.51 Å and 8 Al at 2.59 to 3.08 Å", "Al6": "2 Rh at 2.49 and 2.51 Å and 9 Al at 2.61 to 3.21 Å", "Al7": "3 Rh (1 at 2.50, 1 at 2.53 and 1 at 2.74 Å) and 8 Al at 2.65 to 3.14 Å"}, "lowest_mixture_of_other_formulas": [{"formula": "Rh2Al9", "space_group": "P2_1/c", "share_of_atoms": 0.825, "formation_energy_eV_per_atom": -0.517, "structure_is_from": "the Materials Project"}, {"formula": "Rh2Al5", "space_group": "P6_3/mmc", "share_of_atoms": 0.175, "formation_energy_eV_per_atom": -0.797, "structure_is_from": "the Materials Project"}], "energy_above_that_mixture_meV_per_atom": 68}, "structure": {"cell": {"a": 12.453, "b": 11.983, "c": 8.808, "beta": 133.32}, "sites": [["Rh", "4e", 0, 0.2303, 0.25], ["Rh", "8f", 0.2055, 0.4232, 0.1103], ["Al", "4c", 0.25, 0.25, 0], ["Al", "4e", 0, 0.6256, 0.25], ["Al", "8f", 0.0233, 0.1836, 0.5936], ["Al", "8f", 0.034, 0.4031, 0.4497], ["Al", "8f", 0.0886, 0.0516, 0.218], ["Al", "8f", 0.231, 0.0362, 0.0999], ["Al", "8f", 0.2368, 0.2777, 0.3419]], "relaxed_in": "r²SCAN", "before_relaxation": {"source": "a calculated one from the Alexandria database", "space_group": "C2/c", "cell": {"a": 12.545, "b": 12.068, "c": 8.867, "beta": 133.11}, "sites": [["Rh", "4e", 0, 0.2308, 0.25], ["Rh", "8f", 0.2044, 0.4244, 0.1086], ["Al", "4c", 0.25, 0.25, 0], ["Al", "4e", 0, 0.6289, 0.25], ["Al", "8f", 0.0243, 0.1806, 0.5966], ["Al", "8f", 0.0359, 0.4021, 0.4522], ["Al", "8f", 0.0922, 0.0543, 0.2235], ["Al", "8f", 0.2312, 0.0361, 0.1002], ["Al", "8f", 0.2372, 0.2833, 0.3457]]}}, "notes_on_the_results": {"notes": ["No moments survive from a start with parallel spins."]}, "run_times": {"relaxation_and_ground_state": ["The learned potential PET-MAD, first guess at the structure, which DFT may not use (30 atoms): 15 s on 4 vCPUs (AMD EPYC).", "r²SCAN single point, 4 runs (30 atoms): from 8 s (4×4×4 k-mesh, light settings) to 23 s (192 k-points) on 16 vCPUs (Intel Xeon), summing to 74 s.", "r²SCAN relaxation (30 atoms, 72 k-points, 7 steps): 26 s on 16 vCPUs (Intel Xeon).", "r²SCAN single point with band energies (30 atoms, 5×5×5 k-mesh, bands at 160 k-points): 37 s on 16 vCPUs (Intel Xeon).", "Together these used 38 vCPU-minutes."]}}